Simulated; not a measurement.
{"formula": "PdP2O6", "space_group": "C2/c", "property": "point defect", "of": {"defect": "Pd vacancy"}, "method": {"name": "r²SCAN supercell at one k-point, searched from several starting structures in PBEsol, corrected for its size, and set against HSE06's band edges", "program": "VASP 6.6.1, with our DFT code for the band edges and the permittivity, and pydefect 0.10.1 for the correction", "known_error": "This sort of defect wasn't checked systematically, but donors' levels deeper than 0.1 eV were 0.4 eV from measured ones on average, and anion vacancies' 0.6 eV, and localised holes were up to 0.8 eV too deep; formation energies were 0.5 eV off for Schottky and Frenkel pairs, nearly all in halides, and a like calculation of neutral oxygen vacancies was 0.8 eV off."}, "notes": ["Charges from +2 to −2 were calculated, in a supercell of 90 atoms whose images lie 10.5 Å apart. There, at one mean-value k-point, away from Γ, VASP relaxed 19 defect structures with PBEsol, and then, with r²SCAN, the best at each charge that the defect held. A relaxation stops, often at its first step in the second functional, once it is predicted to gain under 4 meV more in the first or 8 meV in the second, and that gain is counted. One that runs out of steps may have up to 50 meV left. The size correction (after Kumagai and Oba) uses a static permittivity of 3.9 to 5.5 by axis.", "The remaining notes are on the crystal's structure and ground state.", "In our tests on compounds of Rh, Ir, Pd, Pt or Au with oxygen or a halogen, the gap in r²SCAN was typically 30 to 50% narrower than HSE06's, which may itself be too wide."], "caution": "Some of these results are doubtful; see the notes after them.", "values": {"host_band_gap_eV": 3.9, "stable_charges": [0, -1, -2], "transition_levels": [{"charges": "0/-1", "above_valence_band_eV": null, "below_conduction_band_eV": null}, {"charges": "-1/-2", "above_valence_band_eV": 1.9, "below_conduction_band_eV": 2.0, "kind": "hole localised at the defect"}], "formation_energy_with_fermi_level_at_valence_band_top_eV": {"0": 4.37, "-1": 4.7, "-2": 6.6}, "formation_energy_with_fermi_level_in_mid_gap_eV": 2.7, "growth_for_these_energies": {"favours_the_defect": "most", "chemical_potentials_from_elements_at_0_K_eV": {"Pd": -0.61}, "in_equilibrium_with": ["solid PdP₃O₉ (structure by analogy)"]}, "opposite_growth": {"chemical_potentials_from_elements_at_0_K_eV": {"Pd": 0.0}, "in_equilibrium_with": ["elemental Pd"], "adds_to_formation_energy_eV": 0.61}, "unpaired_electrons": {"0": 0, "-1": 1, "-2": 0}, "capture_of_a_carrier": {"charge_before": -1, "captures": "electron", "zero_phonon_line_eV": 2.0, "relaxation_energy_eV": 1.06, "mean_phonon_energy_meV": 106, "huang_rhys_factor": null, "classical_barrier_to_nonradiative_capture_eV": 0.21, "emission_peak_if_radiative_eV": 0.94, "emission_width_at_300_K_eV": 0.8}}, "structure": {"cell": {"a": 8.902, "b": 12.071, "c": 4.596, "beta": 96.81}, "sites": [["Pd", "4e", 0, 0.2265, 0.25], ["P", "8f", 0.2315, 0.4235, 0.4433], ["O", "8f", 0.1053, 0.107, 0.4964], ["O", "8f", 0.1127, 0.3419, 0.5023], ["O", "8f", 0.1995, 0.4648, 0.1139]], "relaxed_in": "r²SCAN", "starting_structure": "a calculated one from the Alexandria database"}, "ground_state": {"method": "r²SCAN", "program": "our DFT code", "energy_above_hull_meV_per_atom": 29, "magnetic_order": "none"}, "notes_on_the_results": {"notes": ["The perfect crystal gains by a distortion that a defect or a carrier set off in another calculation, so it is probably unstable at 0 K, and these numbers are for the undistorted form.", "Aligned by the mean electrostatic potential, HSE06's valence-band top lies 1.03 eV below r²SCAN's, and its conduction-band bottom 0.78 eV above r²SCAN's, whose gap is 2.08 eV with the supercell's settings. Unless it is said below, a deep level stays put while those edges move, so its depth changes by that edge's shift.", "The level (0/−1) isn't settled, since if the localised hole comes out too deep, it comes out too near the valence band. The crossing (0/−2) doesn't depend on that, and lies 1.12 eV above the valence-band top. At the level (−1/−2) the hole is localised on a single O (one with 1 P neighbour). Its energy is taken from the orbital that it empties, in the distorted cell with that orbital filled, since r²SCAN would spread it out, and moves with the valence-band top from r²SCAN to HSE06.", "At a charge of −2, its 4 nearest O (at first 2.00 Å away) move about 0.1 Å outwards. At a charge of 0, its 4 nearest O (at first 2.00 Å away) move by up to 0.2 Å inwards, and two O have formed a bond of 1.45 Å. At a charge of −1 the defect has the localised hole. 72% of its orbital is on one O, with 11% on another O nearby. The first O's bond to P, of 1.44 Å, lengthens by 0.08 Å.", "At a charge of −1 the defect can capture an electron from the conduction-band bottom, which frees 2.00 eV. The atoms then move, by 2.8 amu^½ Å in mass-weighted distance, and give 1.06 eV to phonons, so the emission peaks at 0.94 eV. Of that relaxation, 0.24 eV is the correction for the cell's size, mostly for the ions' polarisation beyond it. The motion and its forces are only those within the cell. By the forces that set off that motion, the phonons' mean energy is 106 meV, and so the Huang–Rhys factor is 10.0. That makes the band 0.79 eV wide at half its height in the cold, and 0.80 eV at 300 K. The two states' parabolas cross 0.21 eV up, which is the classical barrier to capture without light. Any error in HSE06's gap passes into these energies. Stiff modes rule the phonons' mean energy, and far softer ones the atoms' motion, so that Huang–Rhys factor can't be trusted. In our tests in GaN, this method's emission peaks were 0.15 to 0.9 eV too low.", "At a charge of +2 and 0 at least one starting structure didn't settle, or rearranged the whole cell, and is left out. At a charge of 0 or above, the vacancy's holes can bond the anions around it in many ways. So further starting structures brought those anions together, or moved one towards the empty site. The most promising new structures, if any, were also relaxed in r²SCAN, and count where it finds them clearly lower. A still lower one isn't ruled out.", "Whether the perfect crystal traps a hole as deeply isn't known.", "These numbers aren't settled, and are only for information. Counted from the valence-band top, the runs put the level (0/−1) at 0.34 eV.", "O₂ is taken as no richer than at 1000 K and 1 bar, and all else is at 0 K. With the Fermi level less than 0.60 eV below the conduction-band bottom its energy is below zero, so it would form until it had pushed the Fermi level back.", "The size correction reaches 1.8 eV, so the energy at a charge of −2 is less sure. In such a compound of Pd, HSE06's gap may be too wide as well as too narrow, and the levels' depths err with it. The edges' error also passes into the formation energies of charged states, and of those with a shallow or localised carrier.", "The remaining notes are on the crystal's structure and ground state.", "The crystal lies 29 meV per atom above another structure of this formula, a measured one (COD 1530535) in space group Pmna."]}, "run_times": {"this_property": ["Our DFT code, r²SCAN single point (18 atoms, 45 k-points): 13 s on 4 vCPUs (Intel Xeon).", "Our DFT code, HSE06 single point with band energies (18 atoms, 45 k-points, bands at 3 k-points): 1.9 min on 16 vCPUs (Intel Xeon).", "Our DFT code, r²SCAN single point with band energies (18 atoms, 96 k-points, bands at 4 k-points): 18 s on 4 vCPUs (Intel Xeon).", "Our DFT code, r²SCAN DFPT Γ-point phonons, permittivity and Born charges with their ground state (18 atoms, 72 k-points, further k-points of its own for the field's response): 89 s on 16 vCPUs (Intel Xeon).", "pydefect, finite-size charge corrections, 17 runs: 2 to 7 s each on 4 vCPUs, summing to 47 s.", "Its runs, timed or not, include those on the perfect crystal, and any on an element, but not those behind its hull of competing phases."]}}